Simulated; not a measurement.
{"formula": "Er4Pt9Al24", "space_group": "P-1", "property": "surface energy and work function", "of": {"face": "(0 1 0)", "terminations": ["PtAl, with Al at 0.19 Å, Al at 0.46 Å, PtAl at 0.65 Å, 2 Al at 0.98 Å, Al at 1.27 Å, PtAl at 1.46 Å, Er at 1.81 Å, Al at 2.05 Å and PtAl2 at 2.28 Å beneath it as cut", "2 Al, with Al at 0.29 Å, PtAl at 0.48 Å, Er at 0.83 Å, Al at 1.07 Å, Pt at 1.23 Å and 2 Al at 1.33 Å beneath it as cut"]}, "method": {"name": "r²SCAN on a slab", "program": "our DFT code", "known_error": "In our r²SCAN tests, work functions were 0.2 eV too low on average and up to 0.7 (37 faces of 16 crystals), and five elements' mean surface energies within 21% of measurement; compounds' are untested."}, "notes": ["The surface stress is rough: in our test on one face of a metal, it went from 0.8 to 1.9 N/m with the mesh and the thickness.", "The cut breaks 20.6 Al–Al (2.66 to 2.93 Å), 13.4 Pt–Al (2.50 to 2.74 Å), 6.2 Er–Al (3.06 to 3.07 Å) and 2.1 Er–Pt (3.29 to 3.30 Å) bonds per nm², for the two new faces together.", "The slab's two sides differ, so its energy and stress are their means, and any pair of numbers is in the order of the terminations.", "The slab is bare and stoichiometric. A learned potential (PET-OMat) chose its cut and starting positions, from which r²SCAN relaxed it, with its middle held. A reconstruction may have been missed, and no other thickness was tried.", "The values leave out spin–orbit coupling.", "The remaining notes are on the crystal's structure and ground state.", "Er is calculated as trivalent, with its 4f electrons held in the core, so their moment and levels are left out. Its PAW file is pslibrary's, regenerated with an added f projector that was set by agreement with VASP.", "The ground state's values with spin–orbit coupling are our DFT code's without it, plus the changes that VASP finds in r²SCAN, since our DFT code can't add it with our PAW files that hold 4f electrons in the core."], "values": {"mean_surface_energy_J_per_m2": 1.75, "work_function_eV": [4.57, 4.4], "mean_tensile_surface_stress_averaged_over_directions_N_per_m": 1.9, "outer_atoms_move_out_from_slab_middle_A": [{"Al": -0.06, "Pt": -0.25}, {"Al": -0.06}]}, "structure": {"cell": {"a": 7.473, "b": 7.475, "c": 13.064, "alpha": 79.07, "beta": 84.54, "gamma": 60.12}, "sites": [["Er", "2i", 0.0013, 0.7324, 0.8078], ["Er", "2i", 0.3319, 0.0624, 0.8077], ["Pt", "1a", 0, 0, 0], ["Pt", "2i", 0.0086, 0.1117, 0.6391], ["Pt", "2i", 0.3248, 0.454, 0.6379], ["Pt", "2i", 0.3282, 0.3283, 0.9999], ["Pt", "2i", 0.3332, 0.2044, 0.3609], ["Al", "2i", 0.0006, 0.352, 0.9447], ["Al", "2i", 0.0006, 0.1859, 0.441], ["Al", "2i", 0.0066, 0.5564, 0.3285], ["Al", "2i", 0.1306, 0.8081, 0.1844], ["Al", "2i", 0.3324, 0.6829, 0.9537], ["Al", "2i", 0.3334, 0.1468, 0.559], ["Al", "2i", 0.3323, 0.5209, 0.4388], ["Al", "2i", 0.3337, 0.9822, 0.0553], ["Al", "2i", 0.3345, 0.8829, 0.3287], ["Al", "2i", 0.336, 0.3979, 0.1831], ["Al", "2i", 0.3402, 0.7695, 0.6699], ["Al", "2i", 0.4582, 0.397, 0.8165]], "relaxed_in": "r²SCAN", "starting_structure": "a calculated one from the Materials Project", "slab": {"atoms": 74, "thickness_A": 12.8, "surface_cell": {"a": 7.47, "b": 13.06, "gamma": 95.5}}}, "ground_state": {"method": "r²SCAN", "program": "our DFT code", "energy_above_hull_meV_per_atom": 0, "magnetic_order_without_4f_moments": "none"}, "notes_on_the_results": {"notes": ["Another cut of this face gives 1.76 J/m², as the mean of its two sides.", "Another cut of this face gives 1.82 J/m²."]}, "run_times": {"this_property": ["The learned potential PET-OMat, first guess at the structure, which DFT may not use (37 atoms): 21 s on 4 vCPUs (AMD EPYC).", "The learned potential PET-OMat, screening and relaxations of candidate slabs, 4 runs: from 57 s (at most 112 atoms, 1 face) to 4.9 min (at most 112 atoms, 12 faces) on 16 vCPUs, summing to 9.8 min.", "Our DFT code, r²SCAN relaxation in a fixed cell, 5 runs (cell with vacuum): from 88 s (37 atoms, 25 k-points, 4 steps) to 4.8 min (74 atoms, 15 k-points, 6 steps) on 16 vCPUs (Intel Xeon), summing to 16 min.", "Our DFT code, r²SCAN single point, 8 runs: from 84 s (37 atoms, 440 k-points) to 6.0 min (74 atoms, 40 k-points, cell with vacuum) on 16 vCPUs, summing to 31 min.", "Together these used 15 vCPU-hours.", "These runs were for 5 cuts of its faces together."]}}